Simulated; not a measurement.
{"formula": "La4B2CI5", "space_group": "C2/m", "property": "orbital make-up of the electronic states", "method": {"name": "r²SCAN+rVV10, with Löwdin's projections of the states", "program": "our DFT code", "known_error": "In our tests on 61 crystals, our DFT code and VASP agreed within 0.05 eV on a centre and 1 point on a share nine times in ten, but another choice of orbitals often changes a share by 10 to 60% of itself, and typically moves a centre by 0.1 eV, or by 0.3 for an early metal's d and 0.7 for a metal's p."}, "notes": ["Our DFT code projects the states on free atoms' orbitals, made orthogonal by Löwdin's method, and our own script averages over energy, so counts and shares are approximate.", "A shell's centre is the mean energy of the middle 80% of its filled states, over all its element's atoms, and its marks are the means around their 10% and 90% points. Its count includes its share of the bonds, so a formally empty shell has one too.", "Energies are from the Fermi level, and states are counted down to −12 eV, or −17 for La 5d, B 2p, C 2p and I 5p. A shell may have gaps between its marks, so its centre is a mean and needn't be a level. Weight in a distant band can pull a mark far out, and the centre too.", "Densities of states are of both spins, and are converged to about 5%, except beside narrow peaks and in dips. Those at the Fermi level are averaged over about 0.1 eV, so beside a steep edge they take in its tail.", "The rest of the states lies in shells that aren't named, such as most elements' outer s, or in no orbital, as between the atoms. Most metals' empty p shells aren't projected on, so their neighbours' counts and shares take in part of that weight.", "The d shell of La is wide enough to take in part of the neighbours' states, so its weight in the filled states and at the Fermi level can be too high.", "The f shell of La is empty in the free atom, so its count is mixed in from other states, and its weight in the filled states and at the Fermi level depends much on the projection.", "These states are calculated without spin–orbit coupling, which would split I 5p."], "structure": {"cell": {"a": 23.518, "b": 4.277, "c": 18.871, "beta": 125.72}, "sites": [["La", "4i", 0.0049, 0, 0.5924], ["La", "4i", 0.0116, 0, 0.8734], ["La", "4i", 0.3426, 0, 0.3955], ["La", "4i", 0.3693, 0, 0.8972], ["B", "4g", 0, 0.1851, 0], ["B", "4i", 0.4964, 0, 0.0493], ["C", "4i", 0.4636, 0, 0.4758], ["I", "4i", 0.1615, 0, 0.2582], ["I", "4i", 0.1617, 0, 0.4794], ["I", "4i", 0.1792, 0, 0.7504], ["I", "4i", 0.1811, 0, 0.0172], ["I", "4i", 0.4836, 0, 0.2635]], "relaxed_in": "r²SCAN+rVV10", "starting_structure": "a calculated one from the Materials Project"}, "values": {"filled_shells": {"La 5d": {"electrons_per_atom": 2.0, "centre_eV": null, "lower_mark_eV": null, "upper_mark_eV": -0.6}, "La 4f": {"electrons_per_atom": 0.2, "centre_eV": -2.65, "lower_mark_eV": -5.2, "upper_mark_eV": -0.4}, "B 2p": {"electrons_per_atom": 2.3, "centre_eV": null, "lower_mark_eV": null, "upper_mark_eV": -1.2}, "C 2p": {"electrons_per_atom": 3.0, "centre_eV": null, "lower_mark_eV": null, "upper_mark_eV": -1.1}, "I 5p": {"electrons_per_atom": 5.2, "centre_eV": -4.39, "lower_mark_eV": -5.3, "upper_mark_eV": -3.6}}, "states_at_the_fermi_level_per_eV_per_atom": 0.11, "mean_states_per_eV_per_atom_in_ranges_from_the_fermi_level": {"−1.5 to 0 eV": 0.22, "−0.3 to 0 eV": 0.16, "0 to 0.3 eV": 0.1, "0 to 1.5 eV": 0.68}, "shares_at_the_fermi_level_percent": {"La 5d": 72, "La 4f": 9, "I 5p": 7, "B 2p": 6, "C 2p": 2, "the rest": 5}, "states_at_the_fermi_level_per_eV_per_atom_of_its_element": {"La 5d": 0.24, "La 4f": 0.029, "B 2p": 0.042, "C 2p": 0.025, "I 5p": 0.018}}, "ground_state": {"method": "r²SCAN+rVV10", "program": "our DFT code", "energy_above_hull_meV_per_atom": 3, "magnetic_order": "none"}, "notes_on_the_results": {"notes": ["Part of La 5d lies far down, among the s bands, which pull its lower mark down to −9.0 eV, and can pull its centre too, which comes out at −3.37 eV, so neither is given as a value.", "Part of B 2p lies far down, among the s bands, which pull its lower mark down to −8.7 eV, and can pull its centre too, which comes out at −3.73 eV, so neither is given as a value.", "Part of C 2p lies far down, among the s bands, which pull its lower mark down to −8.6 eV, and can pull its centre too, which comes out at −3.82 eV, so neither is given as a value.", "Within 1.5 eV of the Fermi level the density of states, per eV and atom and averaged over about 0.1 eV, is highest (2.70) at the upper end of that range. Within 1.5 eV of the Fermi level it is lowest (0.10) at +0.15 eV."]}, "run_times": {"this_property": ["Our DFT code, r²SCAN+rVV10 single point with density of states (24 atoms, 9×9×9 k-mesh, 16×16×16 k-mesh for the density of states): 26 min on 16 vCPUs (AMD EPYC)."]}}